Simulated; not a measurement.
{"material": "amorphous Zr₅₉Ti₃₁Ta₁₀ oxide", "family": "amorphous high-κ oxides", "design": {"base": "Zr", "second": "Ti", "second_percent": 31, "third": "Ta", "third_percent": 10, "fourth": null, "fourth_percent": 0, "nitrogen": 0}, "nominal_atomic_percent": {"O": 67.21, "Ta": 3.28, "Ti": 10.16, "Zr": 19.34}, "method": "One cell of this glass, which learned potentials quenched from the melt and DFT then relaxed. One cell's values scatter about the glass's. Springs kept the hot anions from pairing. So fast a quench leaves more disorder than a real glass has, and the composition may really crystallise or unmix. VASP then calculated the cells in r²SCAN+rVV10 at one k-point, without spin. A cell counts as relaxed if no force is over 0.15 eV/Å. A learned potential proposes how the ions follow a strain or a field, and directions in which it slides are pinned. That can leave one cell's modulus a fifth too high. The moduli are Voigt's averages, an upper bound. Neighbours are counted within 1.32 times the cation's usual distance to its three nearest anions, and their means are over the cations. The mean bond length averages each kind of bond's median. The formation energy is from the elements' crystals and molecules, whose runs had their own cutoff and k-meshes, with no correction. The electrons' responses are plain r²SCAN's. The spectrum is of independent electrons on a finer mesh, with the empty bands raised by HSE06's shift. Tauc's line is fitted where α is 30,000 to 200,000 per cm, and no gap is given where it ends well below the cells' lowest transitions. The index is at 633 nm, from ε∞ in a finite field, with that spectrum's dispersion.", "check_against_measurements": {"summary": "Against measurements on dense films and bulk glasses of oxides and oxynitrides, this method's mean error, and its root-mean-square error in a change, were: density 1% low and 5% (45 cases); Young's modulus 18% low and 21% (29 cases); index 1% high and 3% (34 cases); dielectric constant κ 3% low and 37% (76 cases); Tauc gap 13% low and 23% (31 cases, and 1 with no value). Over amorphous materials of all sorts, they were 1% high and 2% for 50 bond lengths, and 1% high and 13% for 53 coordination numbers. No formation energy or thermal conductivity was compared.", "properties": {"density": {"bar": "met", "least_change_taken_as_resolved": "12%"}, "Young's modulus": {"bar": "missed, with an error in a change of 21% (23% among films), against a bar of 11% and 64% for predicting no change", "least_change_taken_as_resolved": "26%"}, "refractive index": {"bar": "missed, with an error in a change of 4.1% among films, against a bar of 3.5% and 19% for predicting no change", "least_change_taken_as_resolved": "7%"}, "dielectric constant κ": {"bar": "missed, with an error in a change of 37% (45% among films), against a bar of 15% and 90% for predicting no change", "least_change_taken_as_resolved": "57%"}, "Tauc gap": {"bar": "missed, with an error in a change of 23%, against a bar of 9% and 39% for predicting no change", "least_change_taken_as_resolved": "26%"}, "mean bond length": {"bar": "missed, with an error in a change of 2.7% among films, against a bar of 2% and 22% for predicting no change", "least_change_taken_as_resolved": "4%"}, "mean coordination number": {"bar": "missed, with an error in a change of 13% (15% among films), against a bar of 10% and 69% for predicting no change", "least_change_taken_as_resolved": "17%"}}}, "known_limit": "In the comparison with measurements, five of nine films with much La or Zr had a calculated κ of 1.6 to 1.8 times the measured one, though two of LaLuO₃ had a third too little. So a rise in κ that comes from adding either may not be real.", "atoms_in_the_cell": {"O": 70, "Ta": 4, "Ti": 10, "Zr": 20}, "density_g_per_cm3": 5.278, "youngs_modulus_gpa": 103.895, "mean_coordination": 6.118, "mean_bond_length_angstrom": 2.062, "formation_energy_ev_per_atom": -3.458, "static_dielectric_constant": 22.313, "refractive_index": 2.2, "tauc_gap_ev": 4.616, "bulk_modulus_gpa": 84.903, "shear_modulus_gpa": 40.081, "electronic_dielectric_constant": 4.642, "hse06_gap_between_levels_at_gamma_ev": 4.509, "failures": [], "structure_from_the_learned_potential": {"cubic_cell_side_angstrom": 10.928, "positions_angstrom": {"O": [[1.705, 6.093, 7.502], [10.069, 1.263, 7.662], [0.962, 7.225, 2.362], [8.484, 3.93, 4.982], [8.732, 3.203, 2.193], [6.412, 8.876, 1.31], [1.044, 8.64, 7.979], [10.389, 9.317, 2.998], [1.953, 8.097, 4.966], [1.252, 0.886, 3.639], [0.787, 0.059, 6.183], [9.124, 0.478, 1.686], [10.456, 10.78, 9.724], [6.995, 10.238, 3.258], [3.917, 0.822, 3.186], [3.917, 5.136, 6.076], [2.9, 4.69, 9.745], [7.369, 5.197, 8.017], [3.28, 7.314, 10.489], [0.777, 2.703, 9.017], [6.956, 1.719, 4.47], [4.371, 7.288, 2.603], [5.769, 3.668, 6.871], [6.52, 10.207, 6.383], [2.559, 9.424, 2.356], [3.026, 3.219, 7.59], [8.088, 8.231, 4.436], [9.071, 7.161, 9.25], [0.233, 3.8, 3.642], [9.925, 5.605, 2.189], [0.646, 0.391, 1.315], [6.459, 4.268, 2.557], [10.779, 5.194, 9.515], [1.182, 5.009, 1.003], [4.482, 1.28, 5.949], [5.905, 6.809, 10.775], [7.366, 1.657, 7.272], [7.008, 7.519, 6.83], [4.882, 9.192, 4.404], [6.511, 1.46, 1.599], [10.782, 6.283, 4.497], [7.754, 1.373, 9.757], [4.248, 3.347, 4.083], [10.587, 3.112, 6.204], [6.409, 9.088, 9.515], [2.224, 0.558, 8.193], [0.521, 8.037, 10.598], [9.415, 7.89, 1.08], [5.812, 6.285, 4.576], [8.904, 3.538, 8.829], [7.646, 6.68, 2.536], [9.001, 10.78, 5.69], [2.027, 2.587, 1.987], [10.09, 8.656, 6.122], [4.655, 6.034, 8.359], [2.891, 1.668, 10.67], [4.202, 4.935, 1.294], [4.404, 10.566, 0.414], [3.767, 9.351, 9.006], [8.559, 9.655, 8.005], [1.991, 10.024, 10.6], [8.389, 9.787, 0.01], [2.591, 5.664, 3.554], [9.748, 1.457, 4.046], [2.234, 2.608, 5.396], [5.121, 0.933, 8.816], [8.387, 5.552, 0.118], [10.658, 2.741, 0.391], [5.677, 3.977, 10.041], [10.009, 5.762, 6.807]], "Ta": [[7.398, 10.725, 1.473], [2.573, 7.82, 3.213], [7.979, 8.973, 6.252], [4.575, 5.414, 10.484]], "Ti": [[3.114, 5.098, 7.789], [0.949, 5.281, 2.807], [10.107, 4.531, 5.226], [9.263, 5.456, 8.468], [7.162, 2.612, 2.887], [4.152, 3.051, 6.056], [2.695, 2.125, 3.695], [8.143, 5.059, 1.806], [2.082, 8.526, 9.591], [3.489, 0.306, 9.401]], "Zr": [[5.469, 0.154, 4.67], [10.543, 10.164, 7.711], [10.595, 6.282, 0.188], [0.652, 7.287, 6.326], [10.7, 10.642, 4.498], [10.508, 9.777, 0.568], [6.846, 10.922, 8.512], [1.685, 3.306, 10.707], [6.89, 3.222, 8.594], [4.814, 8.701, 10.701], [7.76, 7.795, 10.617], [5.874, 5.797, 6.685], [8.764, 1.915, 5.871], [6.184, 8.136, 3.34], [1.266, 1.973, 7.131], [2.727, 0.329, 1.411], [10.715, 2.034, 2.339], [9.586, 7.495, 3.16], [9.811, 1.887, 9.647], [4.629, 5.181, 3.317]]}}, "structure_relaxed_by_dft": {"cubic_cell_side_angstrom": 10.927, "positions_angstrom": {"O": [[1.739, 6.128, 7.51], [10.065, 1.267, 7.675], [0.952, 7.241, 2.388], [8.47, 3.939, 5.002], [8.721, 3.21, 2.234], [6.425, 8.851, 1.281], [1.038, 8.645, 7.989], [10.362, 9.341, 2.959], [1.904, 8.161, 4.953], [1.276, 0.844, 3.61], [0.791, 0.069, 6.199], [9.062, 0.529, 1.644], [10.472, 10.765, 9.735], [6.941, 10.269, 3.19], [3.929, 0.82, 3.173], [3.925, 5.138, 6.051], [2.906, 4.67, 9.728], [7.406, 5.156, 7.966], [3.288, 7.29, 10.485], [0.777, 2.674, 9.037], [6.963, 1.717, 4.468], [4.378, 7.278, 2.578], [5.734, 3.657, 6.899], [6.523, 10.195, 6.353], [2.566, 9.42, 2.326], [3.01, 3.223, 7.571], [8.088, 8.272, 4.415], [9.101, 7.127, 9.267], [0.222, 3.804, 3.643], [9.941, 5.601, 2.184], [0.625, 0.408, 1.283], [6.463, 4.309, 2.569], [10.8, 5.159, 9.538], [1.207, 5.03, 1.023], [4.475, 1.282, 5.929], [5.897, 6.803, 10.773], [7.384, 1.654, 7.285], [7.036, 7.505, 6.826], [4.845, 9.18, 4.362], [6.485, 1.525, 1.582], [10.767, 6.288, 4.506], [7.74, 1.31, 9.788], [4.25, 3.34, 4.069], [10.581, 3.112, 6.205], [6.406, 9.084, 9.525], [2.205, 0.544, 8.215], [0.544, 8.054, 10.62], [9.417, 7.867, 1.076], [5.822, 6.304, 4.567], [8.89, 3.521, 8.89], [7.664, 6.685, 2.539], [9.008, 10.773, 5.687], [2.017, 2.583, 1.986], [10.098, 8.666, 6.121], [4.674, 6.012, 8.352], [2.864, 1.661, 10.662], [4.175, 4.919, 1.308], [4.468, 10.588, 0.437], [3.775, 9.338, 9.005], [8.555, 9.65, 8.008], [2.062, 10.012, 10.611], [8.395, 9.76, 0.012], [2.586, 5.708, 3.581], [9.784, 1.432, 4.057], [2.222, 2.598, 5.387], [5.116, 0.934, 8.806], [8.389, 5.541, 0.128], [10.634, 2.775, 0.401], [5.685, 3.995, 10.051], [10.038, 5.759, 6.829]], "Ta": [[7.338, 10.765, 1.4], [2.585, 7.837, 3.225], [7.997, 8.974, 6.241], [4.555, 5.419, 10.497]], "Ti": [[3.131, 5.096, 7.774], [0.948, 5.292, 2.826], [10.095, 4.536, 5.243], [9.276, 5.431, 8.488], [7.124, 2.632, 2.89], [4.145, 3.053, 6.036], [2.689, 2.111, 3.687], [8.155, 5.056, 1.818], [2.102, 8.52, 9.585], [3.49, 0.312, 9.398]], "Zr": [[5.447, 0.144, 4.648], [10.542, 10.172, 7.735], [10.609, 6.292, 0.191], [0.66, 7.292, 6.333], [10.739, 10.611, 4.507], [10.474, 9.765, 0.592], [6.844, 10.902, 8.506], [1.67, 3.326, 10.72], [6.875, 3.208, 8.609], [4.809, 8.704, 10.716], [7.749, 7.775, 10.626], [5.897, 5.799, 6.678], [8.761, 1.898, 5.859], [6.189, 8.137, 3.314], [1.256, 1.97, 7.138], [2.72, 0.332, 1.402], [10.696, 2.029, 2.336], [9.592, 7.499, 3.149], [9.815, 1.872, 9.672], [4.628, 5.186, 3.32]]}}, "run_times": ["melt and quench on the learned potential PET-MAD-S 1.6 (with VASP's single points, to correct its pressure), 6 runs (100 to 104 atoms): 6,775 to 10,034 s each on 4 vCPUs (AMD EPYC).", "r²SCAN+rVV10 relaxation in VASP, 6 runs (100 to 104 atoms): 358 to 2,005 s each on 16 vCPUs (AMD EPYC, Intel Xeon).", "r²SCAN response to a field in VASP, 4 runs (100 to 104 atoms): 1,568 to 3,966 s each on 16 vCPUs (AMD EPYC).", "r²SCAN+rVV10 force constants in VASP, 4 runs (100 to 104 atoms): 553 to 1,388 s each on 16 vCPUs (AMD EPYC, Intel Xeon).", "r²SCAN+rVV10 elastic constants in VASP, 6 runs (100 to 104 atoms): 1,004 to 1,915 s each on 16 vCPUs (AMD EPYC).", "HSE06 levels in VASP, 4 runs (100 to 104 atoms): 262 to 426 s each on 16 vCPUs (AMD EPYC, Intel Xeon).", "r²SCAN optical spectrum in VASP, 4 runs (100 to 104 atoms): 887 to 1,402 s each on 16 vCPUs (AMD EPYC)."]}